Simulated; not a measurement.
{"formula": "CuAlO2", "space_group": "R-3m", "property": "the electronic and static permittivities, Born charges and optical vibrations at Γ", "method": {"name": "the dielectric response, starting from the crystal as relaxed in PBEsol", "program": "our DFT code", "run_in": "PBEsol", "as_run": ["Our DFT code calculated the response to a field and the vibrations at Γ by perturbation theory in PBEsol, for the relaxed crystal. The k-mesh may be coarse for the vibrations. It wasn't refined further, since a small error in their forces would change the static permittivity by under 4%."], "by_quantity": ["birefringence: PBEsol, of the electrons alone, at long wavelengths; in size", "refractive index: PBEsol, of the electrons alone, at long wavelengths"], "in_general": "Perturbation theory gives the electronic permittivity and, except in most magnets, the Born charges. Where it can't take the ground state's functional, another stands in. Harmonic vibrations give the ions' part. Against measurements, r²SCAN's electronic permittivity was typically 5% off (HSE06's 2%), at worst 31% high or 66% low, and the top frequency 3%. Across 120 crystals, r²SCAN's static permittivity was typically 4% off below 20, and 21% above. Our DFT code gives the electrons' response and force constants. A repeat uses VASP. Our own scripts take slopes where runs give only forces or Berry phases, impose symmetry and sum rules, find the modes, and apply Gonze and Lee's formulas."}, "caution": "Some of these results are doubtful; see the notes after them.", "values": {"electronic_permittivity": 5.74, "static_permittivity": 9.6, "refractive_index": 2.395, "birefringence": 0.361, "lowest_optical_vibration_at_Γ_in_cm⁻¹": 154, "highest_vibration_at_Γ_without_the_longitudinal_shift_in_cm⁻¹": 752, "highest_vibration_at_Γ_with_the_longitudinal_shift_in_cm⁻¹": 856}, "structure": {"cell": {"a": 2.85, "c": 16.903}, "sites": [["Cu", "3a", 0, 0, 0], ["Al", "3b", 0, 0, 0.5], ["O", "6c", 0, 0, 0.1095]], "relaxed_in": "PBEsol", "starting_structure": "a calculated one from the Materials Project"}, "notes_on_the_results": {"notes": ["Our DFT code calculated the response to a field and the vibrations at Γ by perturbation theory in PBEsol, for the relaxed crystal. The k-mesh may be coarse for the vibrations. It wasn't refined further, since a small error in their forces would change the static permittivity by under 4%.", "Electronic permittivity ε∞, with the ions held: 6.30 in the plane of a and b and 4.62 along c, with a mean of 5.74. Well below the gap and above the vibrations, the mean gives a refractive index of 2.395, and the birefringence is 0.361, with the lower index for a field along c.", "Born charges in e, as means over directions: Cu +1.07 (principal values +0.86, +0.86 and +1.49), Al +3.04, O −2.05.", "Static permittivity, with the ions free and the cell held: 10.9 in the plane of a and b and 7.20 along c, with a mean of 9.65. Of the 3.91 that the ions add to the mean, 2.78 comes from the vibration at 500 cm⁻¹ (kinetic energy 51% O and 49% Al) and 0.86 from that at 685 cm⁻¹ (65% O and 31% Al). The lowest vibration that adds 0.1 or more is at 154 cm⁻¹ (48% Cu, 29% Al and 23% O), and adds 0.28. The polar vibrations' mean frequency, weighted by what each adds and taken over inverse squares, is 399 cm⁻¹.", "Optical vibrations at Γ, without the longitudinal shift, in cm⁻¹: 154* (×2), 414 (×2), 461*, 500* (×2), 685*, 752. Those marked * are infrared-active. The lowest one's kinetic energy is 48% Cu, 29% Al and 23% O, and the highest one's 100% O. With the field that a long polar wave brings, the highest frequency in any direction is 856 cm⁻¹, and that vibration's kinetic energy is 64% O and 32% Al."]}, "run_times": {"this_calculation": ["Our DFT code, PBEsol DFPT Γ-point phonons, permittivity and Born charges with their ground state (4 atoms, 400 k-points, 400-point k-mesh for the density and further k-points of its own for the field's response): 21 s on 4 vCPUs (AMD EPYC)."]}}